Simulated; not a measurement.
{"formula": "Pd2CuAu", "space_group": "P4/mmm", "property": "relaxed structure and formation energy", "method": {"name": "r²SCAN", "program": "dft", "known_error": "On alloys and other crystals with few anions or none in our tests, it missed measured formation enthalpies by 0.05 eV per atom and volumes by 1.5% on average. Its competing phases and elements may have used any of our builds. Put on one zero, their energies agreed within 0.13 meV per atom in nine of ten, but about one magnetic run in fifty ended in another state."}, "notes": ["A learned potential took the relaxation's first steps, and DFT finished it. No distortion of lower symmetry was looked for, except any that an order of spins or orbitals brings, so the crystal may be unstable against one.", "The values with spin–orbit coupling rest on a further run, with no atom moved. All the others leave it out.", "The hull is built from a list of measured and predicted phases of these elements, in the same method. Most of those were relaxed by a learned potential and then loosely by DFT, which in a few left the potential's cell as it was.", "In our tests the cohesive energies of 22 transition metals missed by 0.4 eV per atom on average, and a compound carries its elements' errors in proportion.", "The states at the Fermi level are averaged over about 0.1 eV.", "The formation energy is relative to fcc Pd (ferromagnetic in r²SCAN, unlike the real metal; the moments lower that metal by about 10 meV per Pd atom), fcc Cu and fcc Au.", "Our list of phases has no other structure of this formula, so none was compared."], "structure": {"cell": {"a": 2.828, "c": 7.356}, "sites": [["Pd", "2g", 0, 0, 0.2241], ["Cu", "1c", 0.5, 0.5, 0], ["Au", "1d", 0.5, 0.5, 0.5]], "relaxed_in": "r²SCAN", "before_relaxation": {"source": "a calculated one from the Alexandria database", "space_group": "P4/mmm", "cell": {"a": 2.829, "c": 7.617}, "sites": [["Pd", "2g", 0, 0, 0.2261], ["Cu", "1c", 0.5, 0.5, 0], ["Au", "1d", 0.5, 0.5, 0.5]]}}, "values": {"formation_energy_eV_per_atom": -0.105, "energy_above_hull_meV_per_atom": 12, "cohesive_energy_eV_per_atom": 3.98, "band_gap_eV": 0.0, "states_at_fermi_level_per_eV_per_atom": 0.49, "unenhanced_sommerfeld_coefficient_mJ_per_K2_per_mol_of_atoms": 1.15, "density_g_per_cm3": 13.36, "volume_Å3_per_atom": 14.7, "magnetic_order": "none", "formation_energy_with_spin_orbit_eV_per_atom": -0.11, "band_gap_with_spin_orbit_eV": 0.0, "states_at_fermi_level_with_spin_orbit_per_eV_per_atom": 0.52, "dimensions_of_bonding": 3, "is_polar": false, "nearest_neighbours_Å": {"Pd–Cu": 2.59, "Au–Au": 2.83}, "neighbours": {"Pd": "4 Cu at 2.59 Å, 4 Pd at 2.83 Å and 4 Au at 2.85 Å [cuboctahedron]", "Cu": "8 Pd at 2.59 Å and 4 Cu at 2.83 Å [cuboctahedron]", "Au": "4 Au at 2.83 Å and 8 Pd at 2.85 Å [cuboctahedron]"}, "shortest_distances_of_other_pairs_Å": {"Cu–Au": 3.68}, "lowest_mixture_of_other_formulas": [{"formula": "PdAu", "space_group": "I4_1/amd", "share_of_atoms": 0.5, "formation_energy_eV_per_atom": -0.111, "structure_is_from": "our own calculations"}, {"formula": "PdCu", "space_group": "Pm-3m", "share_of_atoms": 0.5, "formation_energy_eV_per_atom": -0.124, "structure_is_from": "the Materials Project"}], "energy_above_that_mixture_meV_per_atom": 12}, "notes_on_the_results": {"notes": ["The relaxed crystal is itself among the listed phases, one from Alexandria.", "No lower state came from starting with parallel spins."]}, "run_times": {"relaxation_and_ground_state": ["The learned potential PET-MAD, first guess at the structure, which DFT may not use (4 atoms): 10 s on 4 vCPUs (AMD EPYC).", "r²SCAN single point, 4 runs (4 atoms): from 6 s (144 k-points, spin-polarised) to 10 s (576 k-points, spin-polarised, light settings) on 4 vCPUs (AMD EPYC), summing to 33 s.", "r²SCAN relaxation (4 atoms, 648 k-points, 6 steps): 13 s on 4 vCPUs (AMD EPYC).", "r²SCAN relaxation (4 atoms, 3,468 k-points, 6 steps): 15 s on 16 vCPUs (AMD EPYC).", "r²SCAN single point with band energies (4 atoms, 726 k-points, bands at 333 k-points): 12 s on 4 vCPUs (AMD EPYC).", "r²SCAN single point with density of states (4 atoms, 2,250 k-points): 17 s on 4 vCPUs (AMD EPYC).", "r²SCAN+SOC single point with density of states (4 atoms, 2,250 k-points): 18 s on 16 vCPUs (AMD EPYC).", "Together these used 14 vCPU-minutes."]}}